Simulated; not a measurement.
{"formula": "Y4NiPd3", "space_group": "Pm", "property": "plasma frequency and Fermi velocity", "method": {"name": "r²SCAN", "program": "The DFT code and BoltzTraP2 26.3.1", "known_error": "In our tests on 28 metals, its plasma frequencies missed the measured ones by 13% in the median and were mostly too high, most of all in the magnets Fe and FeSn, at 1.7 and 2.6 times the measured."}, "notes": ["BoltzTraP2 interpolated the bands from 872 irreducible k-points. The sums over the Fermi surface are at 300 K, without spin–orbit coupling. The plasma frequency is Drude's, unscreened. All electrons are taken to have one mean free path λ, which isn't calculated. Correlations that make electrons heavier are left out."], "structure": {"cell": {"a": 5.511, "b": 4.501, "c": 7.009, "beta": 90.49}, "sites": [["Y", "1a", 0, 0, 0], ["Y", "1a", 0.2241, 0, 0.5065], ["Y", "1b", 0.5058, 0.5, 0.1309], ["Y", "1b", 0.7191, 0.5, 0.6431], ["Ni", "1a", 0.5043, 0, 0.8578], ["Pd", "1a", 0.7116, 0, 0.3634], ["Pd", "1b", 0.0148, 0.5, 0.2805], ["Pd", "1b", 0.2215, 0.5, 0.7827]], "relaxed_in": "r²SCAN", "starting_structure": "a calculated one from the Open Quantum Materials Database"}, "values": {"plasma_frequency_eV": 3.63, "rms_fermi_velocity_1e5_m_per_s": 3.98, "resistivity_times_mean_free_path_1e-16_ohm_m2": 15.7, "lowest_plasma_frequency_eV": 2.98, "highest_plasma_frequency_eV": 4.12, "resistivity_times_mean_free_path_along_best_axis_1e-16_ohm_m2": 12.6, "resistivity_times_mean_free_path_along_worst_axis_1e-16_ohm_m2": 22.8}, "ground_state": {"method": "r²SCAN", "program": "dft", "energy_above_hull_meV_per_atom": 11, "magnetic_order": "none"}, "notes_on_the_results": {"notes": ["The plasma frequency is 4.12 eV along b, 3.70 at 2° from the normal to the ab plane and 2.98 at 2° from a, with a root mean square of 3.63. On their own k-mesh, these sums have 0.69 states per eV and atom at the Fermi level.", "The resistivity times λ is 12.6 × 10⁻¹⁶ Ω m² along b, 14.6 at 4° from the normal to the ab plane and 22.8 at 4° from a, with a harmonic mean of 15.7."]}, "run_times": {"this_property": ["r²SCAN single point with band energies, 5 runs (8 atoms, 240 k-points): from 16 s (bands at 330 k-points) to 30 s (bands at 872 k-points) on 16 vCPUs (AMD EPYC), summing to 1.7 min.", "BoltzTraP2, band interpolation and Boltzmann transport, 3 runs (8 atoms, 4 bands): from 5 s (124 irreducible k-points) to 7 s (872 irreducible k-points) on 4 vCPUs (AMD EPYC), summing to 17 s.", "Together these used 28 vCPU-minutes."]}}